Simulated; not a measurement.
{"formula": "La2YGa2", "space_group": "P4/mbm", "property": "Bader charges", "method": {"name": "r²SCAN, with Bader's analysis of the density", "program": "our DFT code", "known_error": "In our tests on over 100 crystals, our DFT code's and VASP's mean charges of an element differed by 0.01 e in the median, and by about 0.3 e at most, in perchlorates, where our DFT code's match a calculation with all the electrons."}, "notes": ["A Bader charge is not an oxidation state: in a salt it's usually smaller, and in an alloy it also counts how the atoms share the space.", "Our own script averages the atoms' charges, and gives any maximum of the density on a bond between two like atoms of a non-metal or metalloid to those atoms.", "Electrons between the atoms, as in an electride, count as an atom's unless the density has a maximum there."], "structure": {"cell": {"a": 7.858, "c": 4.65}, "sites": [["La", "4g", 0.1719, 0.6719, 0], ["Y", "2b", 0, 0, 0.5], ["Ga", "4h", 0.3813, 0.8813, 0.5]], "relaxed_in": "r²SCAN", "starting_structure": "a calculated one from the Alexandria database"}, "values": {"mean_charges_e": {"La": 1.14, "Y": 0.94, "Ga": -1.61}, "mean_basin_volumes_Å3": {"La": 27.1, "Y": 25.8, "Ga": 31.8}}, "ground_state": {"method": "r²SCAN", "program": "our DFT code", "energy_above_hull_meV_per_atom": 32, "magnetic_order": "none"}, "run_times": {"this_property": ["Our DFT code, r²SCAN single point with Bader charges (10 atoms, 300 k-points): 24 s on 4 vCPUs (AMD EPYC)."]}}